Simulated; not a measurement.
{"material": "amorphous SiO₂/largely crystalline HfO₂ with an oxide layer of 75% Cs and 25% Pb", "family": "dipole layers between amorphous silica and largely crystalline hafnia", "design": {"dopant": "Cs", "codopant": "Pb", "share": 25}, "added_cations_1e14_per_cm2": {"Cs": 5.44, "Pb": 1.81}, "method": "Learned potentials made this structure. NEP89 quenched the two films, and PET-MAD relaxed them, and then, with every mass set to 25 u, melted the middle of the stack at 5000 K, held it at 3200 K for 4.5 ps, cooled it to 1400 K in 9 ps and then to 100 K, and relaxed it. r²SCAN at 500 eV (PAW, Γ point, dipole correction) then relaxed it for up to 12 steps, towards 0.12 eV/Å. Atoms tagged 0 stayed where the potentials put them, and those tagged 2 moved as one body. The undoped stacks' and crystalline oxides' values were calculated beforehand in the DFT code, with the same PAW files. A threshold shift is the vacuum step of a blank, which is the same stack with a layer of HfO₂, less this stack's.", "check_against_measurements": "This method missed its check: for six elements, differences between mean shifts were 0.32 V off, where 0.25 was allowed and predicting no change gives 0.44. That supports a large change's direction, and not its size. The other quantities are unchecked. No measured shift was compared for Cs. No measured shift was compared for Pb.", "limits": "There is no silicon channel, gate metal or fixed charge, and the layer was put at the interface by hand. The potentials have no explicit long-range electrostatics. PET-MAD's energies favour large dipoles more than r²SCAN's do, so it probably exaggerates differences between layers. The slab's free faces can set its gap. The melt's height is fixed by an assumed volume for each oxide, which the added thickness mostly repeats.", "note": "This is one small glass. Its step scatters from glass to glass by 0.6 to 1.2 V, depending on the layer, so only the mean of many is a prediction. A state's shares are as the DFT code divides it among the atoms, and another division would give other shares.", "zero_of_the_shifts": "The blank only adds HfO₂ to HfO₂, which should shift nothing, yet its vacuum step lies 0.26 ± 0.05 V from that of the stack with no layer, for an unknown cause. So the zero of these shifts is unsure by about that much, and those from the blank were mostly more negative than the measured ones.", "threshold_shift_of_all_cells_V": {"mean": -2.036, "standard_error": 0.105, "cells": 127, "mean_from_the_stack_with_no_layer": -1.767}, "r2SCAN": {"vacuum_step_hafnia_less_silica_eV": 0.053, "slab_gap_eV": 2.121, "highest_filled_state_shares": {"Si": 0.0, "O": 0.91, "Hf": 0.06, "Cs": 0.02, "Pb": 0.0}, "lowest_empty_state_shares": {"Si": 0.01, "O": 0.61, "Hf": 0.04, "Cs": 0.02, "Pb": 0.31}, "threshold_shift_V": -2.195, "largest_force_left_eV_per_angstrom": 0.635, "dopants": {"Cs": {"effective_coordination_number": 4.97, "oxygen_bond_angstrom": 3.069, "share_of_its_oxygens_on_Si": 0.47, "share_of_its_oxygens_on_Hf": 0.47}, "Pb": {"effective_coordination_number": 4.5, "oxygen_bond_angstrom": 2.231, "share_of_its_oxygens_on_Si": 0.29, "share_of_its_oxygens_on_Hf": 0.57}}, "Si_O_Si_bridges": 45, "oxygens_on_one_Si": 4, "O_O_bonds": 0}, "structure_from_the_learned_potentials": {"cell_angstrom": [10.5, 10.5, 30.0], "elements": "Si Si O O O Si O Si Si O O Si O O Si O O O O O O Si O O Si Si Si Si O O O Si O O O O Si O Si O O O O O Si O O O Si O O Si O Si O O Si O O O Si O Si O O O O O Si O Si O Hf O Hf O O O O O O O O O Hf Hf Hf Hf O O O O O O O Hf Hf Hf O O O O O Hf Hf O O O O Hf O Hf O O O Hf O Hf Hf O Hf O O Hf O O O O Hf Hf Hf O Hf O O O O O Hf O Hf O O O Cs Cs O Pb Pb O Cs Cs O O Cs Cs O", "tags": "1101001110111000010010110100001001100010000000110111110001011111001110111111111111212121212221121122212222212222121221221212122121211121211112221111111111111", "positions_angstrom": [[9.148, 5.73, 12.372], [5.803, 7.55, 9.401], [6.332, 1.3, 5.033], [4.524, 6.628, 9.851], [5.314, 8.679, 8.24], [4.929, 1.329, 5.887], [5.617, 0.598, 11.754], [8.059, 3.793, 10.415], [3.765, 7.876, 12.651], [9.841, 3.925, 6.76], [6.761, 3.034, 11.077], [7.52, 0.072, 13.99], [1.699, 2.173, 13.838], [1.359, 10.039, 5.28], [8.41, 9.022, 7.227], [3.289, 8.158, 5.46], [5.456, 6.79, 6.256], [8.238, 5.213, 11.104], [3.045, 9.826, 7.473], [9.927, 9.384, 6.798], [2.296, 4.13, 12.118], [8.284, 3.799, 7.222], [1.094, 1.884, 11.208], [6.991, 9.202, 13.152], [10.483, 0.13, 5.925], [7.67, 8.447, 11.912], [7.74, 1.018, 5.807], [6.879, 6.454, 6.951], [4.402, 2.863, 5.967], [0.426, 1.409, 6.795], [10.054, 0.594, 9.578], [3.821, 6.833, 6.239], [3.861, 0.31, 5.196], [7.833, 1.196, 12.76], [9.026, 5.022, 13.752], [8.003, 7.577, 6.622], [0.567, 2.962, 7.186], [3.082, 6.84, 7.717], [0.023, 2.088, 10.059], [7.867, 2.301, 6.794], [8.279, 9.181, 8.819], [9.19, 0.723, 5.054], [6.716, 6.516, 8.57], [3.444, 5.372, 5.613], [4.472, 10.071, 8.246], [1.948, 3.514, 6.612], [6.361, 0.648, 14.94], [4.076, 0.055, 9.732], [2.856, 9.693, 5.842], [8.578, 7.262, 12.47], [9.323, 2.861, 10.788], [3.441, 5.818, 8.918], [6.517, 8.084, 10.764], [2.09, 2.483, 12.36], [8.104, 3.951, 8.814], [0.556, 2.949, 8.804], [3.469, 4.04, 6.562], [3.413, 1.636, 11.875], [7.447, 10.14, 6.589], [7.496, 0.837, 10.047], [6.937, 1.455, 11.454], [3.538, 9.382, 11.978], [1.785, 5.538, 11.475], [0.226, 5.797, 11.772], [3.98, 4.497, 8.067], [5.157, 0.792, 7.42], [2.19, 5.504, 9.89], [8.815, 9.428, 11.257], [4.112, 0.304, 11.33], [7.414, 4.981, 6.526], [8.696, 10.286, 9.904], [2.576, 6.854, 12.122], [7.511, 6.44, 20.69], [8.859, 10.247, 14.782], [7.574, 1.332, 20.834], [0.421, 5.137, 19.216], [4.093, 3.043, 19.418], [5.658, 5.443, 20.392], [9.396, 7.901, 21.34], [7.82, 5.121, 19.111], [9.315, 5.423, 21.165], [9.358, 2.676, 21.354], [2.358, 9.577, 24.958], [5.9, 7.891, 21.3], [2.356, 2.893, 23.433], [2.152, 3.854, 19.215], [5.856, 8.142, 23.438], [9.368, 9.203, 19.83], [4.106, 6.738, 22.952], [5.841, 0.165, 20.979], [9.358, 9.573, 24.963], [7.606, 9.26, 23.146], [2.356, 1.517, 24.905], [4.13, 0.129, 19.178], [5.698, 4.955, 17.301], [4.108, 0.228, 24.53], [2.306, 9.277, 19.388], [9.351, 3.957, 19.766], [2.357, 6.767, 24.908], [0.606, 9.26, 23.143], [0.609, 6.74, 22.952], [7.652, 7.911, 19.329], [0.606, 4.01, 23.14], [5.856, 2.894, 23.433], [7.608, 0.226, 24.531], [2.354, 4.325, 24.959], [7.605, 6.74, 22.952], [2.293, 2.678, 21.286], [4.105, 1.489, 22.949], [7.607, 5.477, 24.532], [0.609, 1.488, 22.947], [9.357, 2.893, 23.432], [0.547, 7.918, 19.313], [5.858, 4.322, 24.962], [2.406, 4.008, 17.362], [4.106, 5.477, 24.534], [7.608, 1.489, 22.948], [5.88, 9.271, 19.5], [0.607, 5.476, 24.53], [9.357, 6.764, 24.906], [0.634, 1.267, 20.829], [4.107, 4.011, 23.145], [5.956, 9.557, 17.462], [9.357, 8.143, 23.437], [5.915, 2.631, 21.321], [4.11, 9.263, 23.141], [9.357, 1.513, 24.901], [7.798, 2.619, 19.261], [2.358, 8.143, 23.436], [4.135, 1.496, 20.77], [0.608, 0.228, 24.529], [0.457, 10.393, 19.266], [4.137, 6.692, 20.848], [2.316, 7.893, 21.304], [5.856, 9.571, 24.967], [2.566, 5.501, 20.418], [9.357, 4.323, 24.96], [2.38, 0.198, 20.92], [5.994, 3.834, 18.782], [7.729, 10.394, 19.321], [0.646, 6.532, 20.737], [5.858, 1.511, 24.9], [7.607, 4.011, 23.143], [5.854, 6.762, 24.908], [0.897, 4.648, 15.128], [3.628, 6.821, 16.689], [0.49, 2.588, 19.268], [4.243, 0.41, 16.918], [7.51, 0.788, 17.02], [4.129, 8.003, 19.336], [0.658, 1.138, 16.575], [5.301, 3.393, 14.854], [5.851, 2.143, 17.524], [9.358, 0.154, 21.23], [0.584, 9.807, 13.171], [7.748, 6.86, 16.441], [2.446, 9.433, 17.443]]}, "structure_after_r2SCAN": {"cell_angstrom": [10.5, 10.5, 30.0], "elements": "Si Si O O O Si O Si Si O O Si O O Si O O O O O O Si O O Si Si Si Si O O O Si O O O O Si O Si O O O O O Si O O O Si O O Si O Si O O Si O O O Si O Si O O O O O Si O Si O Hf O Hf O O O O O O O O O Hf Hf Hf Hf O O O O O O O Hf Hf Hf O O O O O Hf Hf O O O O Hf O Hf O O O Hf O Hf Hf O Hf O O Hf O O O O Hf Hf Hf O Hf O O O O O Hf O Hf O O O Cs Cs O Pb Pb O Cs Cs O O Cs Cs O", "tags": "1101001110111000010010110100001001100010000000110111110001011111001110111111111111212121212221121122212222212222121221221212122121211121211112221111111111111", "positions_angstrom": [[9.276, 5.719, 12.349], [5.806, 7.55, 9.394], [6.332, 1.3, 5.033], [4.537, 6.626, 9.848], [5.314, 8.679, 8.24], [4.929, 1.329, 5.887], [5.579, 0.534, 11.679], [8.045, 3.756, 10.411], [3.802, 7.855, 12.625], [9.841, 3.925, 6.76], [6.698, 3.004, 10.982], [7.395, 0.052, 13.918], [1.649, 2.258, 13.84], [1.359, 10.039, 5.28], [8.41, 9.022, 7.227], [3.289, 8.158, 5.46], [5.456, 6.79, 6.256], [8.232, 5.121, 11.21], [3.045, 9.826, 7.473], [9.927, 9.384, 6.798], [2.314, 4.14, 12.088], [8.284, 3.799, 7.222], [1.084, 1.919, 11.214], [6.999, 9.154, 13.113], [10.483, 0.13, 5.925], [7.702, 8.393, 11.89], [7.74, 1.018, 5.807], [6.879, 6.454, 6.951], [4.402, 2.863, 5.967], [0.426, 1.409, 6.795], [10.081, 0.568, 9.589], [3.821, 6.833, 6.239], [3.861, 0.31, 5.196], [7.698, 1.232, 12.765], [9.386, 5.041, 13.758], [8.003, 7.577, 6.622], [0.567, 2.962, 7.186], [3.082, 6.84, 7.717], [0.029, 2.077, 10.05], [7.867, 2.301, 6.794], [8.279, 9.181, 8.819], [9.19, 0.723, 5.054], [6.716, 6.516, 8.57], [3.444, 5.372, 5.613], [4.472, 10.071, 8.246], [1.948, 3.514, 6.612], [6.076, 0.492, 14.766], [4.017, 0.07, 9.711], [2.856, 9.693, 5.842], [8.6, 7.214, 12.481], [9.282, 2.789, 10.772], [3.461, 5.821, 8.911], [6.552, 8.06, 10.747], [2.081, 2.514, 12.359], [8.104, 3.951, 8.814], [0.556, 2.949, 8.804], [3.469, 4.04, 6.562], [3.37, 1.589, 11.921], [7.447, 10.14, 6.589], [7.508, 0.795, 10.044], [6.86, 1.435, 11.392], [3.491, 9.348, 11.944], [1.817, 5.546, 11.44], [0.245, 5.844, 11.59], [3.98, 4.497, 8.067], [5.157, 0.792, 7.42], [2.208, 5.5, 9.859], [8.84, 9.401, 11.266], [4.053, 0.275, 11.318], [7.414, 4.981, 6.526], [8.722, 10.261, 9.91], [2.607, 6.825, 12.126], [9.416, 6.541, 20.514], [8.752, 10.372, 14.72], [9.458, 1.416, 20.611], [2.256, 5.233, 18.961], [5.915, 3.08, 19.131], [7.518, 5.501, 20.242], [11.276, 7.958, 21.06], [9.647, 5.221, 18.934], [11.2, 5.487, 20.946], [11.205, 2.74, 21.081], [4.227, 9.672, 24.722], [7.774, 7.954, 21.046], [4.225, 2.987, 23.197], [3.977, 3.937, 18.913], [7.724, 8.236, 23.202], [11.265, 9.298, 19.594], [5.975, 6.833, 22.716], [7.762, 0.232, 20.805], [11.226, 9.668, 24.727], [9.475, 9.355, 22.91], [4.224, 1.611, 24.669], [5.987, 0.185, 19.098], [7.355, 4.963, 17.276], [5.977, 0.322, 24.294], [4.189, 9.376, 19.352], [11.193, 4.057, 19.532], [4.225, 6.862, 24.672], [2.475, 9.355, 22.907], [2.478, 6.834, 22.716], [9.524, 8.008, 19.124], [2.475, 4.105, 22.904], [7.725, 2.988, 23.197], [9.476, 0.321, 24.295], [4.223, 4.42, 24.723], [9.474, 6.835, 22.716], [4.153, 2.766, 21.005], [5.974, 1.584, 22.713], [9.476, 5.571, 24.296], [2.478, 1.583, 22.711], [11.226, 2.987, 23.196], [2.479, 8.011, 19.066], [7.727, 4.416, 24.726], [4.066, 4.049, 17.028], [5.975, 5.571, 24.298], [9.477, 1.583, 22.712], [7.79, 9.297, 19.414], [2.476, 5.571, 24.294], [11.226, 6.858, 24.67], [2.479, 1.379, 20.61], [5.976, 4.106, 22.909], [7.833, 9.619, 17.313], [11.226, 8.237, 23.201], [7.768, 2.728, 21.023], [5.978, 9.358, 22.905], [11.225, 1.607, 24.665], [9.609, 2.69, 18.964], [4.226, 8.238, 23.2], [5.983, 1.622, 20.599], [2.476, 0.322, 24.293], [2.391, 10.486, 19.036], [5.994, 6.754, 20.624], [4.187, 8.0, 21.038], [7.725, 9.665, 24.731], [4.44, 5.627, 20.066], [11.226, 4.418, 24.724], [4.225, 0.26, 20.801], [7.826, 3.943, 18.77], [9.624, 10.496, 19.07], [2.503, 6.608, 20.501], [7.726, 1.606, 24.664], [9.476, 4.106, 22.907], [7.723, 6.857, 24.672], [1.538, 4.71, 15.347], [5.064, 6.833, 16.556], [2.322, 2.68, 19.024], [6.168, 0.392, 16.949], [9.412, 0.774, 16.831], [5.997, 8.09, 19.11], [2.722, 1.338, 16.329], [6.71, 3.688, 14.727], [7.598, 1.985, 17.126], [11.242, 0.22, 20.986], [0.57, 9.994, 13.12], [9.009, 7.03, 16.195], [4.459, 9.718, 17.158]]}, "run_times": ["melt and quench of 2 cells with the learned potential PET-MAD, 64 runs (157 atoms): 2,016 to 4,639 s each on 4 vCPUs (AMD EPYC, Intel Xeon).", "r²SCAN relaxation, 127 runs (157 atoms): 111 to 1,214 s each on 16 vCPUs (AMD EPYC, Intel Xeon).", "HSE06 single point, 4 runs (157 atoms): 427 to 659 s each on 16 vCPUs (AMD EPYC)."]}